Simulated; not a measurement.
{"material": "GdSi on InGaAs₂(001)", "family": "semiconductors under one contact", "design": {"semiconductor": "InGaAs2", "face": "(001)", "contact": "GdSi"}, "name": "GdSi on InGaAs₂(001)", "semiconductor": "InGaAs2", "semiconductor_face": "(001)", "contact": "GdSi", "contact_structure": "FeB type", "contact_space_group": "Pnma", "spin": "none, so any magnetic order is left out", "terminating_element": null, "segregated_element": null, "method": "Periodic cells of alternating semiconductor and contact, each with two interfaces and its own orientation of the contact, which takes the strain. The learned potential PET-MAD chose each cell's endings and arrangement. Our DFT code then relaxed all but the semiconductor's middle in r²SCAN (PAW, 480 eV). A barrier joins r²SCAN's Fermi level to the bulk's HSE06 band edges through the electrostatic potential in that middle, with spin–orbit coupling in the valence edge. It and the interface energy are means of the cell's two interfaces. The interface energy is against the bulk semiconductor and the strained contact, whose strain energy is the learned potential's, at the chemical potentials given, which are in the middle of any range that is left free, and against the pure element for any added atoms. That with no reservoir has each cell at the potentials that favour it least, of those that the two crystals allow with the difference between the two mixed elements held as given. A relaxation has settled once its forces are under 0.12 eV/Å and the next step promises under 0.03 eV, or once they are under 0.35 eV/Å and two steps have gained under 0.03 eV.", "check_against_measurements": {"summary": "The calculated electron barriers were compared with 84 published values, for cleanly laid metals and a few silicides on 16 semiconductors, and their difference between two semiconductors under one contact was 0.42 eV off (root mean square), or 0.38 eV without two partly finished cases. Diamond, SiC, GaN and ZnO were then set aside, as their barriers had been 0.6 to 1.2 eV off in separate checks of changing the contact, and on the other eleven it was 0.30 eV off, against 0.58 eV for predicting none, with barriers that were 0.16 eV too low on average, and nearly 0.4 eV on ZnS, ZnTe and CdTe. The difference between two contacts on one III–V crystal was worse than predicting none, and so was that between two nitrides or other such compounds on Si or Ge. On Ge, counting a later comparison, six of the seven contacts that were calculated under 0.35 eV measure 0.49 to 0.60. The ordered alloys, InAs, GaSb, AlSb, AlP, BP, BAs, BeTe, CdSe, the polar faces of CdS, compound contacts on any of these but Si and Ge, hole barriers, interface energies and the effect of changing the face are unchecked.", "properties": {"electron barrier": {"bar": "missed, with an error in a change of 0.42 eV, against a bar of 0.40 and 1.50 for predicting no change, once two partly finished cases are counted", "least_change_taken_as_resolved": "0.45 eV"}}, "failed": {"a barrier's change between two contacts on one III–V crystal": "an error in a change of 0.22 eV, against a bar of 0.40 and 0.17 for predicting no change", "a barrier's change between two nitrides or other such compounds on Si or Ge": "an error in a change of 0.36 eV, against a bar of 0.40 and 0.26 for predicting no change"}}, "known_limit": "Where our DFT code holds a lanthanide's 4f shell in the core, it uses pslibrary's PAW files with an added f projector. That projector was set by agreement with VASP, so a repeat in VASP isn't wholly independent.", "notes": ["arsenic's chemical potential is against its layers as r²SCAN relaxed them, which lie much further apart than in grey arsenic", "the 4f electrons of Gd are held in the core, as for a trivalent atom", "every interface is clean and at 0 K; the search lets the outer 3 to 4 Å of each crystal mix, which for a reactive metal can take up most or all of the contact, as that may be only 11 Å thick", "the search is short and can miss the lowest arrangement, and the barriers have no image lowering or band bending", "the k-mesh is shifted to leave out the zone's centre, so states at a band's very edge aren't sampled; a negative barrier means that the Fermi level lies in the band, and its size is rough", "VASP supplied the band edges' small steps from the k-mesh to the true extrema, and the spin–orbit shift", "the learned potential was given Y in place of Gd", "the two mixed elements' chemical potentials differ as the energies of formation of InAs and GaAs do, or as nearly as the contact allows", "InGaAs₂ is an ordered crystal, which stands for the alloy with equal parts"], "caution": "Some of these results are doubtful; see the notes after them.", "electron_barrier_eV": -0.04, "hole_barrier_eV": 0.56, "hse06_band_gap_eV": 0.52, "interface_energy_J_per_m2": null, "interface_energy_with_no_reservoir_J_per_m2": null, "values_are": "means over the cells", "cells_without_a_result": 0, "barrier_standard_error_eV": 0.21, "barrier_standard_error_is": "from the difference between a cell's two interfaces", "chemical_potentials_against_the_elements_eV": {"In": -0.36, "Ga": -0.49, "As": -0.36, "Gd": -0.91, "Si": -0.91}, "cells": [{"contact_face": "(100)", "contact_strains_percent": [-3.2, -3.7], "area_angstrom2": 103.5, "formula": "As56Ga23Gd50In24Si40", "electron_barrier_eV": -0.2, "hole_barrier_eV": 0.71, "interface_energy_J_per_m2": null, "rough_electron_barriers_at_the_semiconductors_upper_and_lower_faces_from_the_field_in_its_middle_eV": [-0.12, -0.27], "k_mesh": [4, 2, 1], "largest_force_eV_per_angstrom": 0.064, "relaxation_settled": true, "thickest_mixed_layer_angstrom": 4.8, "contact_atoms": 90, "contact_atoms_over_3.6_angstrom_from_the_semiconductors": 63, "structure_from_the_learned_potential": {"lattice_angstrom": [[4.154, 8.308, 0.0], [-8.308, 8.308, 0.0], [2.705, -6.061, 44.341]], "species": ["Si", "Si", "Si", "Si", "Si", "Si", "Si", "Si", "Si", "Si", "Gd", "Gd", "Gd", "Gd", "Gd", "Gd", "As", "In", "As", "As", "As", "Gd", "As", "As", "In", "As", "In", "Gd", "In", "Gd", "Gd", "Gd", "As", "As", "As", "As", "As", "As", "In", "In", "Ga", "Ga", "Ga", "Ga", "Ga", "Ga", "As", "As", "As", "As", "As", "As", "In", "In", "In", "In", "In", "In", "As", "As", "As", "As", "As", "As", "Ga", "Ga", "Ga", "Ga", "Ga", "Ga", "As", "As", "As", "As", "As", "As", "In", "In", "In", "In", "In", "In", "As", "As", "As", "As", "As", "As", "Ga", "Ga", "Ga", "Ga", "Ga", "Ga", "As", "As", "As", "As", "As", "As", "In", "In", "In", "In", "In", "In", "As", "As", "As", "As", "As", "As", "Ga", "Ga", "Ga", "Ga", "Ga", "Gd", "As", "As", "As", "Gd", "As", "As", "As", "Gd", "As", "Gd", "Gd", "Gd", "Gd", "Gd", "Gd", "Si", "Si", "Si", "Si", "Si", "Si", "Si", "Si", "Si", "Si", "Gd", "Gd", "Gd", "Gd", "Gd", "Gd", "Gd", "Gd", "Gd", "Gd", "Si", "Si", "Si", "Si", "Si", "Si", "Si", "Si", "Si", "Si", "Gd", "Gd", "Gd", "Gd", "Gd", "Gd", "Gd", "Gd", "Gd", "Gd", "Si", "Si", "Si", "Si", "Si", "Si", "Si", "Si", "Si", "Si", "Gd", "Gd", "Gd", "Gd", "Gd", "Gd", "Gd", "Gd", "Gd", "Gd"], "cartesian_positions_angstrom": [[-3.384, 11.933, -16.74], [-6.695, 10.256, -16.654], [-0.916, 6.924, -16.749], [2.458, 8.56, -16.797], [-0.101, 13.572, -16.691], [-5.678, 12.394, -16.055], [-3.215, 7.376, -16.018], [-2.368, 14.001, -16.029], [0.177, 9.016, -16.194], [-0.729, 2.362, -16.092], [-3.686, 16.385, -14.927], [1.374, 6.576, -14.912], [-4.335, 9.946, -14.861], [-1.992, 4.803, -14.958], [-1.11, 11.395, -14.941], [-4.825, 6.424, -13.597], [-5.211, 12.832, -13.643], [-1.471, 8.306, -13.865], [-3.085, 11.993, -12.9], [2.674, 7.905, -12.727], [-2.951, 7.684, -11.69], [0.728, 3.032, -13.645], [-0.372, 5.761, -12.91], [-6.076, 8.974, -12.883], [1.644, 10.069, -13.849], [0.33, 12.236, -12.618], [-4.085, 10.061, -11.327], [1.776, 5.662, -11.04], [-1.613, 14.28, -10.635], [-2.044, 5.065, -10.73], [4.566, 8.472, -10.838], [-2.026, 8.325, -9.125], [0.193, 3.095, -10.879], [-0.022, 10.428, -8.755], [0.032, 6.317, -8.824], [-4.177, 14.373, -9.146], [-3.987, 6.092, -8.639], [-4.152, 10.351, -8.652], [-6.873, 10.527, -8.525], [2.681, 10.41, -8.793], [-0.03, 12.402, -7.221], [-4.307, 8.134, -7.184], [-4.13, 12.587, -7.379], [-0.042, -0.18, -7.666], [-0.094, 4.278, -7.36], [0.241, 8.352, -7.272], [-2.12, 12.471, -5.934], [-6.394, 8.278, -5.972], [2.068, 4.189, -5.976], [2.248, 8.285, -5.946], [-2.092, 4.162, -5.877], [-2.045, 8.305, -5.973], [-2.077, 10.385, -4.323], [-2.077, 14.54, -4.323], [-6.231, 10.385, -4.323], [2.077, 6.231, -4.323], [2.077, 10.385, -4.323], [-2.077, 6.231, -4.323], [0.0, 10.385, -2.726], [-4.154, 6.231, -2.726], [-4.154, 10.385, -2.726], [-4.154, 14.54, -2.726], [0.0, 2.077, -2.726], [0.0, 6.231, -2.726], [0.0, 12.462, -1.363], [-4.154, 8.308, -1.363], [-4.154, 12.462, -1.363], [0.0, 0.0, -1.363], [0.0, 4.154, -1.363], [0.0, 8.308, -1.363], [-2.077, 12.462, 0.0], [-6.231, 8.308, 0.0], [2.077, 4.154, 0.0], [2.077, 8.308, 0.0], [-2.077, 4.154, 0.0], [-2.077, 8.308, 0.0], [-2.077, 10.385, 1.597], [-2.077, 14.54, 1.597], [-6.231, 10.385, 1.597], [2.077, 6.231, 1.597], [2.077, 10.385, 1.597], [-2.077, 6.231, 1.597], [0.0, 10.385, 3.195], [-4.154, 6.231, 3.195], [-4.154, 10.385, 3.195], [-4.154, 14.54, 3.195], [0.0, 2.077, 3.195], [0.0, 6.231, 3.195], [0.0, 12.462, 4.557], [-4.154, 8.308, 4.557], [-4.154, 12.462, 4.557], [0.0, 0.0, 4.557], [0.0, 4.154, 4.557], [0.0, 8.308, 4.557], [-2.084, 12.434, 5.971], [-6.254, 8.257, 5.929], [2.094, 4.213, 5.878], [2.086, 8.323, 5.987], [-2.088, 4.085, 5.913], [-2.06, 8.341, 5.932], [-6.204, 10.414, 7.367], [-2.092, 6.203, 7.402], [-2.307, 14.507, 7.564], [2.009, 6.224, 7.556], [-1.898, 10.37, 7.61], [-1.972, 2.084, 7.631], [-4.249, 6.196, 8.951], [-4.133, 10.265, 8.975], [-0.112, 6.025, 9.056], [0.201, 2.436, 9.083], [-4.323, 14.532, 9.332], [0.154, 10.425, 9.369], [-0.099, 8.047, 10.322], [-4.25, 8.194, 10.315], [-4.127, 12.165, 10.463], [0.238, 0.554, 10.528], [-4.204, 4.49, 10.65], [-0.018, 4.298, 11.42], [-2.137, 8.294, 11.65], [-6.197, 7.998, 11.998], [-2.179, 12.345, 12.043], [-4.491, 14.768, 12.267], [-1.092, 1.586, 12.337], [0.974, 7.109, 12.376], [-5.647, 12.0, 12.41], [-0.032, 10.314, 12.522], [-2.631, 4.629, 12.525], [-4.103, 9.236, 13.202], [-4.823, 5.592, 14.009], [-1.335, 6.939, 14.067], [-7.204, 10.368, 14.191], [-3.736, 12.134, 14.522], [2.043, 8.626, 14.565], [0.741, 11.222, 15.374], [-0.053, 4.58, 15.415], [-4.985, 14.554, 15.455], [-5.893, 8.015, 15.521], [-2.525, 9.637, 15.527], [-3.578, 7.503, 15.953], [-0.289, 9.12, 16.078], [-1.116, 2.559, 16.123], [-2.692, 14.207, 16.132], [-6.123, 12.506, 16.147], [0.918, 6.716, 17.278], [-1.505, 11.757, 17.26], [-8.183, 8.422, 17.296], [-2.393, 5.082, 17.223], [-4.873, 10.095, 17.242], [0.514, 3.435, 18.423], [-1.982, 8.402, 18.374], [-4.43, 13.399, 18.382], [1.342, 10.052, 18.382], [-5.259, 6.785, 18.396], [-0.696, 5.845, 19.528], [-3.163, 10.839, 19.524], [2.637, 7.5, 19.532], [-3.988, 4.19, 19.522], [-6.492, 9.191, 19.541], [-5.466, 11.301, 20.158], [0.329, 7.957, 20.151], [-2.139, 12.955, 20.147], [-0.5, 1.312, 20.156], [-2.983, 6.306, 20.152], [1.617, 5.402, 21.299], [-0.868, 10.385, 21.291], [-3.361, 15.372, 21.291], [-1.705, 3.737, 21.303], [-4.191, 8.731, 21.298], [-7.107, 10.389, 22.431], [-1.29, 7.064, 22.439], [-3.77, 12.055, 22.432], [2.034, 8.722, 22.431], [-4.606, 5.404, 22.428], [-0.078, 4.641, 23.578], [-2.56, 9.626, 23.574], [-5.055, 14.615, 23.577], [0.758, 11.289, 23.576], [-5.899, 7.966, 23.575], [-6.082, 12.5, 24.187], [-0.254, 9.18, 24.202], [-2.746, 14.163, 24.206], [-1.099, 2.519, 24.212], [-3.598, 7.507, 24.207], [0.945, 6.76, 25.334], [-1.522, 11.744, 25.332], [-8.206, 8.408, 25.356], [-2.379, 5.082, 25.317], [-4.874, 10.074, 25.304], [0.525, 3.44, 26.465], [-1.959, 8.412, 26.445], [-4.47, 13.414, 26.437], [1.35, 10.091, 26.522], [-5.29, 6.766, 26.53]]}, "structure_relaxed_in_r2scan": {"lattice_angstrom": [[4.154, 8.308, 0.0], [-8.308, 8.308, 0.0], [2.715, -6.058, 44.572]], "species": ["Si", "Si", "Si", "Si", "Si", "Si", "Si", "Si", "Si", "Si", "Gd", "Gd", "Gd", "Gd", "Gd", "Gd", "As", "In", "As", "As", "As", "Gd", "As", "As", "In", "As", "In", "Gd", "In", "Gd", "Gd", "Gd", "As", "As", "As", "As", "As", "As", "In", "In", "Ga", "Ga", "Ga", "Ga", "Ga", "Ga", "As", "As", "As", "As", "As", "As", "In", "In", "In", "In", "In", "In", "As", "As", "As", "As", "As", "As", "Ga", "Ga", "Ga", "Ga", "Ga", "Ga", "As", "As", "As", "As", "As", "As", "In", "In", "In", "In", "In", "In", "As", "As", "As", "As", "As", "As", "Ga", "Ga", "Ga", "Ga", "Ga", "Ga", "As", "As", "As", "As", "As", "As", "In", "In", "In", "In", "In", "In", "As", "As", "As", "As", "As", "As", "Ga", "Ga", "Ga", "Ga", "Ga", "Gd", "As", "As", "As", "Gd", "As", "As", "As", "Gd", "As", "Gd", "Gd", "Gd", "Gd", "Gd", "Gd", "Si", "Si", "Si", "Si", "Si", "Si", "Si", "Si", "Si", "Si", "Gd", "Gd", "Gd", "Gd", "Gd", "Gd", "Gd", "Gd", "Gd", "Gd", "Si", "Si", "Si", "Si", "Si", "Si", "Si", "Si", "Si", "Si", "Gd", "Gd", "Gd", "Gd", "Gd", "Gd", "Gd", "Gd", "Gd", "Gd", "Si", "Si", "Si", "Si", "Si", "Si", "Si", "Si", "Si", "Si", "Gd", "Gd", "Gd", "Gd", "Gd", "Gd", "Gd", "Gd", "Gd", "Gd"], "cartesian_positions_angstrom": [[-3.387, 11.931, -16.818], [-6.691, 10.259, -16.715], [-0.91, 6.902, -16.809], [2.452, 8.538, -16.856], [-0.102, 13.56, -16.76], [-5.677, 12.397, -16.106], [-3.229, 7.366, -16.058], [-2.374, 13.99, -16.103], [0.155, 9.005, -16.29], [-0.714, 2.356, -16.18], [-3.632, 16.383, -14.996], [1.367, 6.578, -14.918], [-4.354, 9.964, -14.893], [-1.989, 4.812, -14.977], [-1.135, 11.403, -14.995], [-4.836, 6.378, -13.585], [-5.236, 12.799, -13.65], [-1.519, 8.339, -13.885], [-3.096, 12.017, -12.878], [2.725, 7.94, -12.801], [-2.947, 7.698, -11.674], [0.677, 2.994, -13.625], [-0.421, 5.81, -12.889], [-6.066, 8.98, -12.888], [1.568, 10.038, -13.956], [0.306, 12.163, -12.585], [-4.141, 10.077, -11.314], [1.733, 5.699, -10.988], [-1.678, 14.16, -10.618], [-2.114, 5.066, -10.696], [4.64, 8.392, -10.817], [-2.145, 8.384, -9.121], [0.054, 3.077, -10.864], [-0.2, 10.483, -8.691], [-0.02, 6.383, -8.77], [-4.203, 14.321, -9.074], [-4.042, 6.134, -8.606], [-4.597, 10.298, -8.636], [-7.383, 10.54, -8.485], [1.991, 9.504, -9.805], [0.055, 12.452, -7.185], [-4.385, 8.157, -7.15], [-4.116, 12.485, -7.392], [-0.01, -0.193, -7.635], [0.116, 4.367, -7.266], [0.157, 8.394, -7.211], [-2.079, 12.458, -5.939], [-6.422, 8.264, -5.902], [2.188, 4.223, -5.876], [2.225, 8.301, -5.966], [-1.987, 4.156, -5.905], [-2.1, 8.312, -5.947], [-2.077, 10.385, -4.323], [-2.077, 14.54, -4.323], [-6.231, 10.385, -4.323], [2.077, 6.231, -4.323], [2.077, 10.385, -4.323], [-2.077, 6.231, -4.323], [0.0, 10.385, -2.726], [-4.154, 6.231, -2.726], [-4.154, 10.385, -2.726], [-4.154, 14.54, -2.726], [0.0, 2.077, -2.726], [0.0, 6.231, -2.726], [0.0, 12.462, -1.363], [-4.154, 8.308, -1.363], [-4.154, 12.462, -1.363], [0.0, 0.0, -1.363], [0.0, 4.154, -1.363], [0.0, 8.308, -1.363], [-2.077, 12.462, 0.0], [-6.231, 8.308, 0.0], [2.077, 4.154, 0.0], [2.077, 8.308, 0.0], [-2.077, 4.154, 0.0], [-2.077, 8.308, 0.0], [-2.077, 10.385, 1.597], [-2.077, 14.54, 1.597], [-6.231, 10.385, 1.597], [2.077, 6.231, 1.597], [2.077, 10.385, 1.597], [-2.077, 6.231, 1.597], [0.0, 10.385, 3.195], [-4.154, 6.231, 3.195], [-4.154, 10.385, 3.195], [-4.154, 14.54, 3.195], [0.0, 2.077, 3.195], [0.0, 6.231, 3.195], [0.0, 12.462, 4.557], [-4.154, 8.308, 4.557], [-4.154, 12.462, 4.557], [0.0, 0.0, 4.557], [0.0, 4.154, 4.557], [0.0, 8.308, 4.557], [-2.083, 12.441, 5.952], [-6.252, 8.258, 5.903], [2.091, 4.224, 5.855], [2.08, 8.337, 5.962], [-2.092, 4.085, 5.891], [-2.062, 8.356, 5.915], [-6.2, 10.421, 7.334], [-2.108, 6.208, 7.374], [-2.279, 14.516, 7.554], [2.003, 6.236, 7.536], [-1.884, 10.383, 7.606], [-1.993, 2.091, 7.623], [-4.23, 6.21, 8.935], [-4.139, 10.273, 8.924], [-0.125, 6.05, 9.005], [0.191, 2.447, 9.02], [-4.312, 14.542, 9.269], [0.143, 10.446, 9.359], [-0.127, 8.065, 10.302], [-4.266, 8.214, 10.281], [-4.152, 12.176, 10.406], [0.182, 0.535, 10.438], [-4.193, 4.487, 10.635], [-0.019, 4.308, 11.382], [-2.182, 8.334, 11.602], [-6.212, 8.01, 11.885], [-2.192, 12.406, 11.916], [-4.503, 14.771, 12.236], [-1.11, 1.589, 12.26], [0.948, 7.108, 12.321], [-5.651, 11.994, 12.349], [-0.142, 10.322, 12.644], [-2.625, 4.633, 12.49], [-4.158, 9.19, 13.222], [-4.839, 5.612, 13.95], [-1.338, 6.924, 14.066], [-7.214, 10.331, 14.146], [-3.672, 12.115, 14.435], [2.059, 8.594, 14.516], [0.74, 11.217, 15.39], [-0.019, 4.565, 15.363], [-4.971, 14.521, 15.435], [-5.891, 8.016, 15.52], [-2.502, 9.623, 15.519], [-3.57, 7.497, 15.956], [-0.257, 9.103, 16.06], [-1.105, 2.557, 16.071], [-2.681, 14.201, 16.105], [-6.092, 12.461, 16.089], [0.917, 6.712, 17.27], [-1.493, 11.77, 17.251], [-8.197, 8.449, 17.295], [-2.385, 5.09, 17.216], [-4.851, 10.106, 17.244], [0.529, 3.428, 18.414], [-1.97, 8.405, 18.382], [-4.421, 13.398, 18.376], [1.353, 10.055, 18.384], [-5.247, 6.787, 18.402], [-0.689, 5.84, 19.559], [-3.148, 10.84, 19.565], [2.647, 7.497, 19.566], [-3.979, 4.196, 19.557], [-6.48, 9.193, 19.577], [-5.453, 11.294, 20.19], [0.339, 7.95, 20.176], [-2.128, 12.952, 20.176], [-0.486, 1.308, 20.187], [-2.975, 6.304, 20.185], [1.633, 5.398, 21.354], [-0.849, 10.384, 21.348], [-3.348, 15.366, 21.35], [-1.69, 3.732, 21.364], [-4.177, 8.728, 21.356], [-7.091, 10.383, 22.5], [-1.274, 7.062, 22.504], [-3.759, 12.052, 22.498], [2.05, 8.715, 22.493], [-4.596, 5.4, 22.493], [-0.067, 4.635, 23.666], [-2.546, 9.62, 23.663], [-5.043, 14.604, 23.67], [0.769, 11.285, 23.668], [-5.888, 7.959, 23.666], [-6.072, 12.498, 24.287], [-0.241, 9.178, 24.293], [-2.736, 14.159, 24.302], [-1.086, 2.517, 24.302], [-3.588, 7.503, 24.298], [0.954, 6.763, 25.45], [-1.508, 11.749, 25.461], [-8.196, 8.4, 25.48], [-2.374, 5.08, 25.436], [-4.862, 10.07, 25.421], [0.528, 3.434, 26.591], [-1.945, 8.419, 26.551], [-4.475, 13.42, 26.586], [1.368, 10.098, 26.653], [-5.277, 6.758, 26.661]]}}, {"contact_face": "(100)", "contact_strains_percent": [2.1, 1.5], "area_angstrom2": 69.0, "formula": "As33Ga16Gd25In14Si18", "electron_barrier_eV": 0.11, "hole_barrier_eV": 0.41, "interface_energy_J_per_m2": null, "rough_electron_barriers_at_the_semiconductors_upper_and_lower_faces_from_the_field_in_its_middle_eV": [0.52, -0.31], "depth_of_the_deepest_atom_whose_bonding_differs_from_the_bulks_angstrom": 4.5, "k_mesh": [4, 2, 1], "largest_force_eV_per_angstrom": 0.071, "relaxation_settled": true, "thickest_mixed_layer_angstrom": 2.3, "contact_atoms": 43, "contact_atoms_over_3.6_angstrom_from_the_semiconductors": 30, "structure_from_the_learned_potential": {"lattice_angstrom": [[4.154, 4.154, 0.0], [-8.308, 8.308, 0.0], [0.501, -2.865, 37.692]], "species": ["Si", "Si", "Si", "Si", "Si", "Si", "Gd", "Gd", "Gd", "Gd", "Gd", "Gd", "As", "As", "As", "As", "In", "In", "Ga", "Ga", "Ga", "Ga", "As", "As", "As", "As", "In", "In", "In", "In", "As", "As", "As", "As", "Ga", "Ga", "Ga", "Ga", "As", "As", "As", "As", "In", "In", "In", "In", "As", "As", "As", "As", "Ga", "Ga", "Ga", "Ga", "As", "As", "As", "As", "In", "In", "In", "In", "As", "As", "As", "As", "Ga", "Ga", "Ga", "Gd", "Ga", "As", "As", "As", "As", "As", "Gd", "Gd", "Gd", "Gd", "Gd", "Gd", "Si", "Si", "Si", "Si", "Si", "Si", "Gd", "Gd", "Gd", "Gd", "Gd", "Gd", "Si", "Si", "Si", "Si", "Si", "Si", "Gd", "Gd", "Gd", "Gd", "Gd", "Gd"], "cartesian_positions_angstrom": [[-0.61, 2.452, -13.407], [-3.454, 5.303, -13.433], [-6.176, 8.055, -13.359], [1.14, 6.984, -12.802], [-1.729, 9.813, -12.735], [3.876, 4.206, -12.654], [1.854, 2.183, -11.721], [-0.967, 4.975, -11.964], [-3.715, 7.765, -11.77], [-0.191, 8.445, -10.659], [2.458, 5.682, -10.49], [-7.014, 7.109, -10.35], [0.233, 3.64, -9.861], [-4.852, 9.302, -9.579], [-4.695, 6.194, -8.579], [0.336, 6.518, -8.561], [1.138, 1.712, -8.312], [-2.178, 6.34, -9.53], [-0.045, 8.429, -7.138], [-4.32, 8.258, -7.295], [-0.056, -0.553, -7.544], [0.063, 4.379, -7.353], [-2.202, 8.314, -5.942], [-6.368, 8.292, -5.907], [2.14, 4.124, -6.007], [-2.013, 4.189, -5.962], [-2.077, 6.231, -4.323], [-6.231, 6.231, -4.323], [2.077, 2.077, -4.323], [2.077, 6.231, -4.323], [0.0, 6.231, -2.726], [-4.154, 6.231, -2.726], [-4.154, 10.385, -2.726], [0.0, 2.077, -2.726], [0.0, 8.308, -1.363], [-4.154, 8.308, -1.363], [0.0, 0.0, -1.363], [0.0, 4.154, -1.363], [-2.077, 8.308, 0.0], [-6.231, 8.308, 0.0], [2.077, 4.154, 0.0], [-2.077, 4.154, 0.0], [-2.077, 6.231, 1.597], [-6.231, 6.231, 1.597], [2.077, 2.077, 1.597], [2.077, 6.231, 1.597], [0.0, 6.231, 3.195], [-4.154, 6.231, 3.195], [-4.154, 10.385, 3.195], [0.0, 2.077, 3.195], [0.0, 8.308, 4.557], [-4.154, 8.308, 4.557], [0.0, 0.0, 4.557], [0.0, 4.154, 4.557], [-2.068, 8.351, 5.898], [-6.23, 8.303, 5.94], [2.061, 4.182, 5.949], [-2.072, 4.045, 5.911], [-1.99, 6.197, 7.333], [1.927, 2.092, 7.526], [-6.124, 6.235, 7.572], [-2.07, 2.04, 7.677], [-4.204, 10.384, 9.007], [-3.908, 6.231, 9.098], [-0.13, 6.174, 9.131], [-0.014, 2.195, 9.353], [-7.949, 8.286, 10.271], [-3.982, 8.374, 10.411], [-0.121, 8.277, 10.405], [-0.634, 4.454, 11.459], [-6.021, 7.573, 11.574], [-2.018, 9.136, 11.82], [1.358, 6.729, 11.912], [-2.273, 5.844, 13.399], [0.695, 3.065, 13.442], [-5.243, 8.406, 13.717], [-0.235, 7.914, 13.898], [2.553, 5.238, 13.968], [-3.048, 10.519, 14.175], [-0.84, 4.478, 15.414], [-3.579, 7.139, 15.471], [-6.446, 10.043, 15.52], [1.261, 6.588, 16.331], [-4.334, 12.134, 16.36], [-1.501, 9.292, 16.375], [-3.91, 9.699, 17.087], [-1.123, 6.926, 17.095], [1.618, 4.218, 17.103], [-3.21, 4.859, 18.185], [-5.996, 7.627, 18.164], [-0.457, 2.112, 18.183], [0.255, 5.577, 19.316], [-2.519, 8.329, 19.298], [-5.295, 11.103, 19.298], [-1.859, 3.462, 20.389], [-4.64, 6.222, 20.38], [-7.401, 8.981, 20.384], [-2.212, 5.896, 20.983], [-4.973, 8.643, 20.978], [0.575, 3.112, 20.985], [-0.18, 7.947, 22.074], [-2.926, 10.673, 22.079], [2.624, 5.159, 22.084], [-0.855, 4.497, 23.182], [-3.634, 7.241, 23.213], [-6.368, 9.974, 23.203]]}, "structure_relaxed_in_r2scan": {"lattice_angstrom": [[4.154, 4.154, 0.0], [-8.308, 8.308, 0.0], [0.529, -2.725, 37.885]], "species": ["Si", "Si", "Si", "Si", "Si", "Si", "Gd", "Gd", "Gd", "Gd", "Gd", "Gd", "As", "As", "As", "As", "In", "In", "Ga", "Ga", "Ga", "Ga", "As", "As", "As", "As", "In", "In", "In", "In", "As", "As", "As", "As", "Ga", "Ga", "Ga", "Ga", "As", "As", "As", "As", "In", "In", "In", "In", "As", "As", "As", "As", "Ga", "Ga", "Ga", "Ga", "As", "As", "As", "As", "In", "In", "In", "In", "As", "As", "As", "As", "Ga", "Ga", "Ga", "Gd", "Ga", "As", "As", "As", "As", "As", "Gd", "Gd", "Gd", "Gd", "Gd", "Gd", "Si", "Si", "Si", "Si", "Si", "Si", "Gd", "Gd", "Gd", "Gd", "Gd", "Gd", "Si", "Si", "Si", "Si", "Si", "Si", "Gd", "Gd", "Gd", "Gd", "Gd", "Gd"], "cartesian_positions_angstrom": [[-0.665, 2.341, -13.456], [-3.436, 5.154, -13.472], [-6.188, 7.904, -13.432], [1.092, 6.887, -12.847], [-1.726, 9.632, -12.842], [3.847, 4.086, -12.769], [1.787, 2.069, -11.801], [-0.956, 4.813, -11.907], [-3.751, 7.615, -11.773], [-0.186, 8.381, -10.635], [2.428, 5.569, -10.527], [-7.038, 6.898, -10.503], [0.247, 3.412, -9.677], [-4.991, 9.258, -9.724], [-4.642, 6.343, -8.603], [0.308, 6.468, -8.543], [0.877, 1.076, -8.554], [-2.16, 6.216, -9.496], [-0.017, 8.486, -7.211], [-4.22, 8.679, -7.309], [0.014, -1.062, -7.144], [0.051, 4.341, -7.32], [-2.122, 8.321, -5.949], [-6.246, 8.347, -5.916], [2.116, 4.123, -5.98], [-2.034, 4.182, -5.964], [-2.077, 6.231, -4.323], [-6.231, 6.231, -4.323], [2.077, 2.077, -4.323], [2.077, 6.231, -4.323], [0.0, 6.231, -2.726], [-4.154, 6.231, -2.726], [-4.154, 10.385, -2.726], [0.0, 2.077, -2.726], [0.0, 8.308, -1.363], [-4.154, 8.308, -1.363], [0.0, 0.0, -1.363], [0.0, 4.154, -1.363], [-2.077, 8.308, 0.0], [-6.231, 8.308, 0.0], [2.077, 4.154, 0.0], [-2.077, 4.154, 0.0], [-2.077, 6.231, 1.597], [-6.231, 6.231, 1.597], [2.077, 2.077, 1.597], [2.077, 6.231, 1.597], [0.0, 6.231, 3.195], [-4.154, 6.231, 3.195], [-4.154, 10.385, 3.195], [0.0, 2.077, 3.195], [0.0, 8.308, 4.557], [-4.154, 8.308, 4.557], [0.0, 0.0, 4.557], [0.0, 4.154, 4.557], [-2.07, 8.364, 5.881], [-6.231, 8.306, 5.925], [2.064, 4.191, 5.936], [-2.074, 4.039, 5.881], [-1.996, 6.196, 7.293], [1.924, 2.095, 7.504], [-6.128, 6.24, 7.566], [-2.041, 2.053, 7.666], [-4.21, 10.409, 8.974], [-3.909, 6.241, 9.055], [-0.124, 6.191, 9.06], [-0.0, 2.216, 9.332], [-7.975, 8.308, 10.279], [-4.002, 8.394, 10.379], [-0.106, 8.273, 10.34], [-0.649, 4.521, 11.452], [-6.028, 7.538, 11.534], [-2.013, 9.141, 11.765], [1.408, 6.729, 11.843], [-2.264, 5.874, 13.451], [0.716, 3.108, 13.45], [-5.288, 8.337, 13.716], [-0.232, 7.91, 13.837], [2.568, 5.22, 13.948], [-3.094, 10.474, 14.163], [-0.842, 4.459, 15.441], [-3.6, 7.13, 15.527], [-6.456, 10.025, 15.549], [1.232, 6.547, 16.381], [-4.347, 12.122, 16.42], [-1.511, 9.272, 16.436], [-3.899, 9.72, 17.128], [-1.131, 6.909, 17.154], [1.6, 4.187, 17.159], [-3.186, 4.867, 18.255], [-5.975, 7.656, 18.235], [-0.44, 2.126, 18.249], [0.272, 5.582, 19.38], [-2.504, 8.341, 19.358], [-5.286, 11.116, 19.361], [-1.849, 3.461, 20.48], [-4.641, 6.219, 20.467], [-7.402, 8.987, 20.472], [-2.207, 5.889, 21.07], [-4.975, 8.646, 21.062], [0.572, 3.105, 21.08], [-0.174, 7.927, 22.179], [-2.935, 10.68, 22.188], [2.611, 5.143, 22.184], [-0.865, 4.466, 23.302], [-3.63, 7.228, 23.319], [-6.386, 9.975, 23.321]]}}], "notes_on_the_results": {"why_null": "Values of interface_energy_J_per_m2 and interface_energy_with_no_reservoir_J_per_m2 that aren't known to be sound are left out.", "notes": ["in cells 1 and 2 the two interfaces together are rich in the semiconductor's anions, as the search could choose among a face's endings and add atoms; a real contact with fewer to draw on could have another barrier", "at electron barriers under 0.17 eV the Fermi level is inside r²SCAN's own conduction band, whose electrons may hold the barrier up", "at hole barriers under 0.05 eV the Fermi level is inside r²SCAN's own valence band, whose holes may hold the barrier up", "in all of its cells the two crystals have mixed, so the interface isn't abrupt: the barrier there is that of the mixed layer found, and not of the contact's own crystal and face, and the interface energy includes the heat of that reaction, as far as this thin cell and short search let it go", "the search could add or remove atoms at the chemical potentials given, as if from a reservoir", "along (001) this ordered alloy is a stack of pure planes, and the search tried only three of each face's four endings, so which parent compound's layer meets the contact, and a surplus of up to a plane, may come from that limit or from only a slight preference", "the calculated gap is 0.2 to 0.4 eV narrower than the measured one"]}, "run_times": ["structure search with the learned potential PET-MAD, 2 runs (106 to 193 atoms): 384 to 561 s each on 16 vCPUs (Intel Xeon).", "r²SCAN relaxation in our DFT code (193 atoms): 678 s on 60 vCPUs (AMD EPYC).", "r²SCAN single point in our DFT code (193 atoms): 746 s on 60 vCPUs (AMD EPYC).", "r²SCAN relaxation in our DFT code (106 atoms): 727 s on 16 vCPUs (Intel Xeon).", "r²SCAN single point in our DFT code (106 atoms): 238 s on 16 vCPUs (AMD EPYC)."]}